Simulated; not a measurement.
{"formula": "AgNb3O8", "space_group": "Ibam", "property": "point defect", "of": {"defect": "interstitial Ag"}, "method": {"name": "r²SCAN supercell at one k-point, searched from several starting structures in PBEsol, corrected for its size, and set against HSE06's band edges", "program": "VASP 6.6.1, with our DFT code for the band edges and the permittivity, and pydefect 0.10.1 for the correction", "known_error": "This sort of defect wasn't checked systematically, but donors' levels deeper than 0.1 eV were 0.4 eV from measured ones on average, and anion vacancies' 0.6 eV; formation energies were 0.5 eV off for Schottky and Frenkel pairs, nearly all in halides, and a like calculation of neutral oxygen vacancies was 0.8 eV off."}, "notes": ["Charges from +3 to −1 were calculated, in a supercell of 96 atoms whose images lie 10.2 Å apart. There, at one k-point, VASP relaxed ten defect structures with PBEsol, and then, with r²SCAN, the best at each charge that the defect held. A relaxation stops, often at its first step in the second functional, once it is predicted to gain under 4 meV more in the first or 8 meV in the second, and that gain is counted. One that runs out of steps may have up to 50 meV left. The size correction (after Kumagai and Oba) uses a static permittivity of 24 to 75 by axis.", "The remaining notes are on the crystal's structure and ground state.", "The measured crystal that matches it was made under high pressure, and may be only metastable at normal pressure.", "A real form can lie above another if it is made at high pressure or temperature. DFT can also misrank two forms, as r²SCAN puts rutile above anatase, and hcp Co above bcc.", "r²SCAN puts Cu's and Ag's filled d levels too high, so such a compound's gap is typically 0.8 to 1.5 eV too narrow, and can close."], "caution": "Some of these results are doubtful; see the notes after them.", "values": {"host_band_gap_eV": 3.04, "stable_charges": [3, 1, 0], "further_charges_may_be_stable": true, "transition_levels": [{"charges": "+3/+1", "above_valence_band_eV": 0.23, "below_conduction_band_eV": 2.8}, {"charges": "+1/0", "above_valence_band_eV": null, "below_conduction_band_eV": null}], "formation_energy_with_fermi_level_at_valence_band_top_eV": {"+3": -0.21, "+2": 0.58, "+1": 0.26, "0": null}, "formation_energy_with_fermi_level_in_mid_gap_eV": 1.78, "growth_for_these_energies": {"chemical_potentials_from_elements_at_0_K_eV": {"Ag": 0.0}, "in_equilibrium_with": ["the phases into which the crystal would decompose, in its place", "elemental Ag", "solid Nb₂O₅ from the Materials Project"]}}, "structure": {"cell": {"a": 7.399, "b": 10.355, "c": 7.049}, "sites": [["Ag", "4a", 0, 0, 0.25], ["Nb", "4b", 0.5, 0, 0.25], ["Nb", "8j", 0.245, 0.2338, 0], ["O", "8j", 0.0125, 0.1682, 0], ["O", "8j", 0.1094, 0.5746, 0], ["O", "16k", 0.1925, 0.3581, 0.1994]], "relaxed_in": "r²SCAN", "starting_structure": "a measured one from the Crystallography Open Database"}, "ground_state": {"method": "r²SCAN", "program": "our DFT code", "energy_above_hull_meV_per_atom": 9, "magnetic_order": "none"}, "notes_on_the_results": {"notes": ["Aligned by the mean electrostatic potential, HSE06's valence-band top lies 0.84 eV below r²SCAN's, and its conduction-band bottom 0.37 eV above r²SCAN's, whose gap is 1.83 eV with the supercell's settings. Unless it is said below, a deep level stays put while those edges move, so its depth changes by that edge's shift.", "The level (+3/+1) takes more than one electron at once (negative U), and there the charge +2 lies 0.56 eV higher. The level (+1/0) isn't settled: at a charge of 0, its electron might trap itself in so polar a crystal, and no distortion that would trap it was calculated. It isn't known whether the defect can turn negative.", "At a charge of +1, it has 2 O at 2.00 Å, and 2 Ag atoms have moved 0.9 Å away from it. At a charge of +3, it has 4 O at 2.02 to 2.12 Å, and one Ag atom has moved 1.1 Å away from it.", "By these energies the crystal can't form from O₂ at 1000 K and 1 bar (−1.10 eV for O), so, of the growths that its competing phases allow, the one that needs the least of that gas is taken, whether or not it is the best. These energies put the crystal 8 meV per atom above its competing phases, which is within the functional's error, so the chemical potentials are those at which those phases coexist.", "Where Ag has a partly filled d or f shell, its levels are less sure, since r²SCAN misplaces such a shell. So near the valence-band top, and at so high a charge, (+3/+1) may not lie in the gap at all, given the error of the correction for the cell's size.", "These further numbers aren't settled. With a calculated band mass of 1.5 free-electron masses, a hydrogen-like model would bind the electron at a charge of 0 by under 0.01 eV.", "These numbers aren't settled, and are only for information. With the Fermi level at the valence-band top, the formation energy came out at 3.29 eV or less at a charge of 0. A bound isn't a run's energy, but that of the next charge with a weakly bound carrier added.", "With the Fermi level less than 0.07 eV above the valence-band top its energy is below zero, so it would form until it had pushed the Fermi level back.", "The level (+3/+1) lies inside r²SCAN's own valence band, and would leave the gap if it moved with that edge to HSE06's. By this method, the last hole at a charge of +3 is bound hardly more deeply, if at all, than one that traps itself in the perfect crystal, which gains 0.47 eV with its self-interaction avoided. So it may belong or pass to the host, and that charge may not be stable. Only a few of its possible places were calculated, so a lower one may have been missed. Only the nearest neighbours are listed, so longer bonds may be left out. In such a compound of Nb, HSE06's gap may be too wide as well as too narrow, and the levels' depths err with it. The edges' error also passes into the formation energies of charged states, and of those with a shallow or localised carrier.", "The remaining notes are on the crystal's structure and ground state.", "The crystal lies 9 meV per atom above another structure of this formula, one built by analogy with a form of AgTa₃O₈, in space group P2_1/c."]}, "run_times": {"this_property": ["Our DFT code, r²SCAN single point (24 atoms, 45 k-points): 9 s on 4 vCPUs (Intel Xeon).", "Our DFT code, HSE06 single point with band energies (24 atoms, 45 k-points, bands at 2 k-points): 2.2 min on 16 vCPUs (Intel Xeon).", "Our DFT code, r²SCAN single point with band energies (24 atoms, 4×4×4 k-mesh, bands at 4 k-points): 19 s on 4 vCPUs (Intel Xeon).", "Our DFT code, r²SCAN DFPT Γ-point phonons, permittivity and Born charges with their ground state (24 atoms, 72 k-points, 192-point k-mesh for the field's response in a reduced basis): 39 min on 16 vCPUs (Intel Xeon).", "pydefect, finite-size charge corrections, 12 runs: 2 to 4 s each on 4 vCPUs (AMD EPYC), summing to 36 s.", "Its runs, timed or not, include those on the perfect crystal, and any on an element, but not those behind its hull of competing phases."]}}